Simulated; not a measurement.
{"material": "amorphous Sb₂₆Se₇₄", "nominal_atomic_percent": {"Sb": 26.0, "Se": 74.0}, "how_its_cells_were_made": "A learned potential (a NEP) made 4 melts of about 100 atoms. Molecular dynamics on the forces of r²SCAN+rVV10, by our DFT code at Γ and a low cutoff, cooled them from 1200 to 300 K at 14 K/ps, under 0.3 GPa. The same functional and build, without spin, then relaxed each glass's atoms and volume at 0 K. The load was chosen to bring six trial glasses near their measured densities when a learned potential cooled them. So fast a quench leaves more disorder than a real glass has, and keeps some of its melt's bonds. The composition may really crystallise or unmix.", "cells": 4, "density": {"method": "The volume that r²SCAN+rVV10 gave in our DFT code, after its own quench.", "known_error": "It wasn't checked against measurements of glasses with Sb or Te.", "g_per_cm3": 4.84}, "thermal_conductivity": {"method": "Calculated by the harmonic theory of Allen and Feldman, in r²SCAN+rVV10 without spin, by our plane-wave PAW DFT code. That relaxed each cell's atoms again at its volume, to 0.003 eV/Å, and found its force constants by perturbation theory, at 300 eV and Γ. They were interpolated to 4×4×4 wavevectors, with the long-ranged forces of the Born charges. A mode's diffusivity sums its couplings to the others by the heat flux, and we gave that sum's delta function a Gaussian's standard deviation of 0.32 to 0.33 meV, which is four spacings of the lower half of the modes. The modes have Bose–Einstein statistics, and the structure is frozen at every temperature. Anharmonicity, the long free paths of sound waves, any electrons' heat and a film's interfaces are left out.", "known_error": "It usually reads low, and it failed its check on changes. For about 35 chalcogenide glasses and films at room temperature, it gave a median of about 0.75 of the measured value, and 0.6 to 1.15 for eight in ten. Most bulk selenides read about 0.7, as did Ge₂Sb₂Te₅, the best-measured film, while one laboratory's films and two Te-rich glasses mostly read high. It followed the changes among bulk Ge–Ga–Se glasses, but among like tellurides it did worse than assuming none. Other temperatures are unchecked, and many such glasses soften or crystallise below 600 K. Those checks were on cells that learned potentials had cooled, and none has tested cells that DFT cooled.", "numerical_tests": "In tests on about ten chalcogenide cells, another k-point moved the value at 300 K by up to 4%, and the recommended 500 eV by about 1% at most. Leaving out the Born charges' forces lowered it by 2 to 6%. VASP's force constants, with our own sum, gave 7% more in one cell. Twice the atoms moved GeSe₂'s by −1 ± 3%.", "at_300_k_w_per_m_k": 0.143, "its_standard_error_over_the_cells": 0.004, "by_cell_at_300_k_w_per_m_k": {"1": 0.141, "2": 0.135, "3": 0.144, "4": 0.152}, "thermal_diffusivity_at_300_k_mm2_per_s": 0.111, "by_temperature_w_per_m_k": {"100 K": 0.131, "150 K": 0.138, "200 K": 0.141, "250 K": 0.142, "300 K": 0.143, "400 K": 0.144, "500 K": 0.144, "600 K": 0.144}}, "thermodynamics": {"method": "Our harmonic sums over the same r²SCAN+rVV10 modes of our DFT code, at constant volume.", "known_error": "They weren't checked against measurements. They leave out anharmonicity, expansion, the glass transition and the configurational entropy.", "heat_capacity_j_per_g_k": {"100 K": 0.209, "150 K": 0.24, "200 K": 0.255, "250 K": 0.262, "300 K": 0.266, "400 K": 0.271, "500 K": 0.273, "600 K": 0.274}, "vibrational_entropy_at_300_k_j_per_k_and_mole_of_atoms": 45.3, "zero_point_energy_mev_per_atom": 22.6}, "vibrations": {"method": "Our sums over the same harmonic r²SCAN+rVV10 modes and Allen–Feldman diffusivities of our DFT code, with the cells pooled. A participation ratio is 1 where all atoms share a mode's energy equally.", "known_error": "They weren't checked against measurements. In four cells of various glasses, VASP's wavenumbers agreed within about 5 cm⁻¹ (root mean square). So small a cell describes the lowest band poorly, and overstates a localised mode's participation ratio.", "columns": ["per cent of the modes", "their mean diffusivity in mm²/s", "per cent of the conductivity at 300 K", "their mean participation ratio at Γ", "per cent of the infrared intensity at Γ, by the Born charges of every cell"], "by_wavenumber_per_cm": {"0 to 20": [3.5, 0.383, 12.7, 0.44, 0.6], "20 to 40": [11.1, 0.255, 26.4, 0.49, 2.0], "40 to 60": [13.2, 0.183, 22.5, 0.5, 4.4], "60 to 80": [12.3, 0.128, 14.7, 0.45, 5.3], "80 to 100": [11.0, 0.091, 9.2, 0.37, 7.1], "100 to 120": [7.9, 0.051, 3.7, 0.26, 5.2], "120 to 140": [3.1, 0.029, 0.8, 0.13, 4.5], "140 to 160": [2.2, 0.018, 0.3, 0.06, 7.7], "160 to 180": [4.1, 0.041, 1.5, 0.12, 20.7], "180 to 200": [8.9, 0.05, 3.9, 0.2, 21.5], "200 to 220": [8.9, 0.039, 3.0, 0.19, 13.1], "220 to 240": [6.1, 0.018, 0.9, 0.11, 5.5], "240 to 260": [3.7, 0.005, 0.2, 0.05, 1.6], "260 to 280": [3.8, 0.004, 0.1, 0.04, 0.9], "280 to 300": [0.2, 0.0, 0.0, 0.02, 0.0]}}, "dielectric_response": {"method": "Perturbation theory in r²SCAN+rVV10 by our DFT code, on one shifted k-point, with the ions' part from the harmonic modes at Γ. One soft mode can dominate that part in a cell, so these are medians over every cell.", "known_error": "These weren't checked against measurements, and defect levels in a quenched cell's gap can inflate them. In 99 chalcogenide cells the electronic constant was a median 6% above that of a method in VASP, and the static one 9%. In cell 2, the program warned that the k-points may be too few for this response.", "electronic_dielectric_constant": 9.29, "static_dielectric_constant": 17.1, "mean_born_charges_e": {"Sb": 2.78, "Se": -0.98}}, "run_times": ["r²SCAN+rVV10 dynamics in our DFT code, for one of a quench's four stages, 16 runs (100 atoms): 148 to 253 s each on one H100 or H200.", "r²SCAN+rVV10 relaxation in our DFT code, 4 runs (100 atoms): 170 to 434 s each on 8 vCPUs (AMD EPYC).", "r²SCAN+rVV10 relaxation, perturbation theory with a field and Allen–Feldman sums in our DFT code, 4 runs (100 atoms): 1,935 to 4,299 s each on 16 vCPUs (Intel Xeon)."]}